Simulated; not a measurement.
{"property": "formation energy and charge levels of a defect in a 2D semiconductor or insulator", "host": "monolayer WSe₂ (2H) under 2% biaxial tension", "formula": "WSe2", "defect": "the atoms of O₂ on a site of Se", "symbol": "O₂_Se", "series": ["Groups on a site of Se, in monolayer WSe₂ under 2% biaxial tension, with what is put in changing", "O₂_Se in monolayer WSe₂, with the biaxial strain changing"], "method": "Plane-wave PAW DFT in our DFT code, on a free-standing monolayer that repeats only in its plane, with no symmetry and no vibrations. r²SCAN+rVV10 made 81 rough relaxations in a cell of 48 sites at one k-point, from different sites, remade bonds, random moves and net spins, and from the lowest neutral shapes among 120 relaxations in a learned potential. The search had no starts from the learned potential PET-MAD. In 3,051 other cases its starts gave a neutral form over 0.1 eV (4% of a typical gap) below the other first starts' in 1.0%, and such a form of another defect in 2.4%. That test covered only neutral states. r²SCAN+rVV10 relaxed the lowest few at each charge in the main cell of 108 sites at Γ, and HSE06, which has no dispersion here, relaxed the lowest few of those, and each charge's shape at the next. r²SCAN+rVV10 also tried HSE06's lowest. rev-vdW-DF2 relaxed only r²SCAN+rVV10's lowest, or failing that HSE06's. Each of these three functionals has its own lattice, which is strained and held. Forces were brought under 0.025 eV/Å. The charges from −2 to +2 were tried. The screened hybrid is a single point on HSE06's structure. It is r²SCAN with a share of exact exchange that follows the sheet's calculated screening, from 6% at short range to 100% at long range. Spin–orbit coupling is only in the values that name it, which are single points with any moment along the normal. Each listed charge's lowest state in the main cell was tested by our DFT code's search for lower electronic states. A charged cell is corrected to a lone defect by our own form of the dielectric-slab correction (after Komsa and others, Phys. Rev. X 4, 031044), with r²SCAN+rVV10's static polarisabilities and the far atoms' potentials.", "lab_check_and_known_error": "This kind missed its lab check for levels, sites and ionisation energies, and passed it for the type of doping. The levels were measured by tunnelling in Mo and W dichalcogenides on substrates, while these sheets are free, and are themselves uncertain by 0.1 to 0.35 eV. With spin–orbit shifts added, HSE06's one-electron levels missed 21 measured depths by 0.30 eV on average (14% of the gap, against a mark of 10%), mostly by being shallower, and ordered 87% of clearly different pairs rightly. Its charge transition levels missed 12 by 0.29 eV (15%), the screened hybrid's by 0.27 (14%), and both ordered only 55% rightly. HSE06 had the measured type of doping in 24 of 26 cases, and the site, shape or spin in 10 of 14, some of them measured on thicker crystals, and two hosts' ionisation energies missed by 3% on average. Before doubtful measurements were set aside those were 25 of 29, 10 of 15 and, for three hosts, 6%. No formation energy was checked against a measurement. In r²SCAN+rVV10, and mostly in Mo and W dichalcogenides, a cell about twice as large moved formation energies and levels by 0.02 eV on average (under 1% of the mean energy or gap), though a shallow carrier's can move by 0.2. In that functional VASP repeated 49 formation energies to 0.02 eV on average (0.7% of their mean size), and 99 levels to under 0.01 eV (0.3% of the gap). In 59 cases from across this kind, a search with three times the starts found an HSE06 state that was over 0.1 eV lower (4% of a typical gap) at 10 of 195 charges, by up to 0.85 eV, though at none in a Mo or W dichalcogenide.", "definitions": "A defect counts as named while its guests stay near their sites and no other atom leaves its own by most of a bond. Other defects of the same atoms, such as swaps, weren't searched in full. Charge transition levels are thermodynamic, between the lowest shapes and spins found at each charge, and include the weakly screened energy of charging a sheet in vacuum. Of the band gaps, only the screened hybrid's and G₀W₀'s have that energy too, so a level just beyond another method's edge (a negative depth) can be inside a free sheet's gap. The screened hybrid's depths can be a few tenths of an eV too large, as its gap is mostly wider than G₀W₀'s and lacks spin–orbit coupling. A substrate or a dielectric would narrow the gap, and make donors and acceptors shallower. A carrier spreads over the cell if its mean weight on the outer half of the atoms is over 60% of that on all. A charge that is only such a carrier isn't counted, and a method that doesn't hold a charge has no value for its levels. A defect that is positive at mid-gap acts as a donor, and one that is negative as an acceptor, while a neutral one may still be a deep trap. There two charges are given where a level lies within 0.1 eV, and a neutral defect's spread carrier counts as given up. The screening length is 2π times the in-plane polarisability. One-electron levels are Kohn–Sham eigenvalues above that method's valence band, aligned by the far atoms with no charge correction. They're among the ten bands on either side of the last filled one, less those that spread over the cell. Without spin or spin–orbit coupling each holds two electrons. HSE06's solid reservoirs have r²SCAN+rVV10's cells, which are scaled to its own minimum unless they hold layers, chains or molecules. In a limit that is rich in one of the host's elements, the monolayer sets the other's, and no further compound is considered. A method in which the monolayer is unstable against its elements has no such limits. Heights count from the bent sheet, and nearest atoms are in Å from the defect's middle, with z along the normal. Moments are Hirshfeld's. A small v is a vacancy.", "notes": ["At the charge +2, r²SCAN+rVV10 didn't hold a further hole at the defect.", "At the charge +1, HSE06 didn't hold a further hole at the defect.", "At the charge -1, HSE06 didn't hold a further electron at the defect.", "At the charge -2, r²SCAN+rVV10 didn't hold a further electron at the defect."], "host_values": {"lattice_constants_Å": {"HSE06": [3.353], "r²SCAN+rVV10": [3.365], "rev-vdW-DF2": [3.37]}, "bonds_in_HSE06_Å": {"W–Se": [2.54]}, "band_gap_eV": {"HSE06": 1.79, "screened hybrid": 2.29, "r²SCAN+rVV10": 1.46, "rev-vdW-DF2": 1.37, "r²SCAN+rVV10 with spin–orbit coupling": 1.17}, "valence_band_from_the_vacuum_eV": {"HSE06": -5.56, "screened hybrid": -5.84, "r²SCAN+rVV10": -5.44, "rev-vdW-DF2": -5.41, "r²SCAN+rVV10 with spin–orbit coupling": -5.17}, "static_screening_length_in_r²SCAN+rVV10_Å": 45.5, "formation_energy_eV_per_formula_unit": {"HSE06": -1.91, "r²SCAN+rVV10": -1.59, "rev-vdW-DF2": -1.45}}, "formation_energy_when_neutral_eV": {"from O₂ gas and solid Se (P3_121)": {"HSE06": -1.3, "r²SCAN+rVV10": -2.21, "rev-vdW-DF2": -2.38}, "on the two limits": "They are lower bounds, since a guest's own compounds with the host's elements may form first, which can raise them by several eV.", "W-rich, with O from O₂ gas": {"HSE06": -2.25, "r²SCAN+rVV10": -3.0, "rev-vdW-DF2": -3.1}, "Se-rich, with O from O₂ gas": {"HSE06": -1.3, "r²SCAN+rVV10": -2.21, "rev-vdW-DF2": -2.38}}, "charge_with_the_Fermi_level_at_mid_gap": {"HSE06": "0", "screened hybrid": "0", "r²SCAN+rVV10": "0", "rev-vdW-DF2": "0"}, "charges_stable_within_the_gap": {"HSE06": [0], "screened hybrid": [0]}, "charge_transition_levels": [], "agreement_of_the_methods": "HSE06, r²SCAN+rVV10 and rev-vdW-DF2 agree on the sign of the formation energy from the elements, and span 1.08 eV, or 45% of the largest. HSE06, screened hybrid, r²SCAN+rVV10 and rev-vdW-DF2 agree on its charge at mid-gap.", "states": [{"charge": 0, "method": "HSE06", "net_spin_μB": 0, "structure": "One O lies 0.68 Å inwards and 0.18 Å sideways from a site of Se, with 3 W at 2.00 and 2.18 (×2) Å. One O lies in the sheet's middle plane, in a hollow, with 3 W at 1.96 (×2) and 2.01 Å.", "Bader_charges_e": ["O -1.14", "O -1.20"], "one_electron_levels_in_the_gap_eV": {"HSE06": [], "r²SCAN+rVV10 with spin–orbit coupling": []}, "nearest_atoms": ["O 0.91 0.52 0.90", "O -0.91 -0.52 -0.01", "W 0.83 -1.42 -0.07", "W -0.81 1.43 -0.07", "W 2.40 1.38 -0.12", "W -2.65 -1.53 -0.01", "Se -2.66 0.52 1.64", "Se -0.88 -2.56 1.64", "Se -2.69 0.52 -1.67", "Se -0.90 -2.59 -1.67", "Se 0.84 0.49 -1.90", "Se 4.04 0.45 1.58", "Se 2.41 3.28 1.58", "Se -0.88 3.30 1.62", "Se 2.41 -2.41 1.62", "W 4.08 -1.50 -0.05", "W 0.74 4.28 -0.05"]}], "lowest_neutral_shapes_of_the_search": [{"method": "r²SCAN+rVV10, roughly, in the small cell", "above_the_lowest_eV": 0.0, "net_spin_μB": 0, "structure": "One O lies 0.66 Å inwards and 0.19 Å sideways from a site of Se, with 3 W at 2.00 and 2.19 (×2) Å. One O lies 0.06 Å from the sheet's middle plane, in a hollow, with 3 W at 1.97 (×2) and 2.02 Å."}, {"method": "r²SCAN+rVV10, roughly, in the small cell", "above_the_lowest_eV": 1.01, "net_spin_μB": 0, "structure": "One O lies 0.20 Å beyond the sheet's outer plane of atoms, bridging two atoms, with 1 Se at 1.76 Å and 1 W at 2.02 Å. One O lies 0.65 Å inwards and 0.18 Å sideways from a site of Se, with 3 W at 2.04 (×2) and 2.09 Å. Of the host's atoms, these have drawn apart: Se–W from 2.54 to 3.22 Å."}, {"method": "r²SCAN+rVV10, roughly, in the small cell", "above_the_lowest_eV": 1.23, "net_spin_μB": 0, "structure": "One O lies 0.65 Å inwards from a site of Se, with 3 W at 2.07 Å. One O lies 1.51 Å beyond the sheet's outer plane of atoms, in line with a site of Se along the normal, with 1 Se at 1.65 Å."}, {"method": "r²SCAN+rVV10, roughly, in the small cell", "above_the_lowest_eV": 2.39, "net_spin_μB": 0, "structure": "One O lies 0.43 Å inwards and 0.62 Å sideways from a site of Se, with 1 O at 1.46 Å and 2 W at 2.10 Å. From it, that site's other neighbours are 1 W at 2.91 Å. One O lies 0.78 Å sideways from a site of Se, with 1 O at 1.46 Å and 1 W at 2.02 Å."}], "run_times": ["r²SCAN+rVV10 single point in our DFT code (48 atoms): 22 s on 4 vCPUs (AMD EPYC).", "r²SCAN+rVV10 rough relaxations of the search, up to eight in turn, in our DFT code, 15 runs (49 atoms): 114 to 1,596 s each on 4 vCPUs (AMD EPYC 9755).", "relaxations with a learned potential, and not DFT (49 atoms): 3 s on one shared H100.", "r²SCAN+rVV10 single point in our DFT code, 3 runs (108 to 109 atoms): 76 to 105 s each on 16 vCPUs (AMD EPYC, AMD EPYC 9755, Intel Xeon).", "r²SCAN+rVV10 relaxation in our DFT code, 6 runs (109 atoms): 154 to 1,008 s each on 16 vCPUs (AMD EPYC 9755, Intel Xeon 6975P-C).", "HSE06 single point in our DFT code (108 atoms): 506 s on 16 vCPUs (AMD EPYC 9755).", "HSE06 relaxation in our DFT code, 3 runs (109 atoms): 24 to 81 s each on one H100.", "HSE06 search for a lower electronic state in our DFT code (109 atoms): 99 s on one H100.", "r²SCAN+rVV10 search for a lower electronic state in our DFT code (109 atoms): 807 s on 16 vCPUs (AMD EPYC 9755).", "screened hybrid single point in our DFT code (108 atoms): 36 s on one H100.", "screened hybrid single point with a search for a lower electronic state in our DFT code (109 atoms): 57 s on one H100.", "rev-vdW-DF2 single point in our DFT code (108 atoms): 247 s on 16 vCPUs (Intel Xeon).", "rev-vdW-DF2 relaxation with a search for a lower electronic state in our DFT code (109 atoms): 141 s on 16 vCPUs (AMD EPYC 9755).", "r²SCAN+rVV10 spin–orbit single point in our DFT code (108 atoms): 15 s on one H100.", "r²SCAN+rVV10 spin–orbit single point with a search for a lower electronic state in our DFT code (109 atoms): 24 s on one H100."]}